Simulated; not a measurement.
{"formula": "C4H14Ga2N2Se5", "space_group": "C2/c", "property": "band gap under pressure", "method": {"name": "r²SCAN+rVV10, from cells of slightly less and more volume with the shape and atoms relaxed, at 0 K", "program": "dft", "known_error": "In our tests of r²SCAN on nine mostly stiff crystals without moments, the gap's dE/d ln V was on average 1.0 eV from the measured one and its dE/dP 7 meV per GPa, though a soft crystal's error per GPa can be many times that."}, "notes": ["Its molecules, chains or layers are only weakly bound to one another, so the modulus, and any slope per GPa, is rough.", "The remaining notes are on the crystal's structure and ground state.", "The gap in r²SCAN+rVV10 is typically 20 to 30% too narrow, by our tests."], "caution": "Some of these results are doubtful; see the notes after them.", "structure": {"cell": {"a": 11.585, "b": 11.699, "c": 10.92, "beta": 109.26}, "sites": [["N", "8f", 0.2147, 0.0607, 0.1219], ["H", "8f", 0.0682, 0.0826, 0.9508], ["H", "8f", 0.131, 0.2602, 0.8837], ["H", "8f", 0.1414, 0.2755, 0.047], ["H", "8f", 0.1711, 0.0995, 0.1799], ["H", "8f", 0.2116, 0.0587, 0.9295], ["H", "8f", 0.1924, 0.4284, 0.8401], ["H", "8f", 0.1995, 0.0274, 0.6235], ["Ga", "8f", 0.1222, 0.2715, 0.4009], ["C", "8f", 0.1651, 0.1048, 0.9867], ["C", "8f", 0.183, 0.2328, 0.9824], ["Se", "4e", 0, 0.1335, 0.25], ["Se", "8f", 0.0125, 0.4521, 0.3628], ["Se", "8f", 0.1777, 0.2207, 0.6265]], "relaxed_in": "r²SCAN+rVV10", "starting_structure": "a measured one from the Crystallography Open Database"}, "values": {"gap_slope_with_pressure_meV_per_GPa": null, "gap_slope_with_log_volume_eV": null, "least_direct_gap_slope_with_log_volume_eV": 2.31, "hydrostatic_bulk_modulus_GPa": 16.5}, "ground_state": {"method": "r²SCAN+rVV10", "program": "dft", "energy_above_hull_meV_per_atom": 8, "band_gap_eV": 1.98, "magnetic_order": "none"}, "notes_on_the_results": {"notes": ["With 2% less and more volume (steps of 0.02 in ln V), and the shape and atoms relaxed, the pressure changes by +0.34 and −0.32 GPa, which is a bulk modulus of 16.5 GPa. Each 1% of volume changes a by 0.57%, b by 0.16% and c by 0.39%, and the angles too.", "The r²SCAN+rVV10 gap changes by −35 meV when squeezed and by +44 meV when stretched. Those make no single slope. The squeezed side alone gives a dE/d ln V of 1.75 eV and the stretched side 2.19, and neither counts as a result.", "The least direct gap changes by −43 meV when squeezed and by +49 meV when stretched, so its dE/d ln V is 2.31 eV and its dE/dP is −139.9 meV per GPa.", "Its elastic constants didn't settle whether the structure is mechanically stable, and these results are for it with its symmetry kept."]}, "run_times": {"this_property": ["r²SCAN+rVV10 relaxation in a fixed cell, 9 runs (54 atoms, 64 k-points): from 27 s (1 step) to 3.7 min (8 steps) on 16 vCPUs, summing to 18 min.", "r²SCAN+rVV10 single point with band energies, 3 runs (54 atoms): from 21 s (18 k-points, bands at 26 k-points) to 41 s (16 k-points, bands at 26 k-points) on 16 vCPUs (Intel Xeon), summing to 98 s.", "Together these used 5.3 vCPU-hours."]}}